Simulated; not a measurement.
{"formula": "CaIrCuSi2", "space_group": "I-4m2", "property": "relaxed structure and formation energy", "method": {"name": "r²SCAN", "program": "dft", "known_error": "On alloys and other crystals with few anions or none in our tests, it missed measured formation enthalpies by 0.05 eV per atom and volumes by 1.5% on average. Its competing phases and elements may have used any of our builds. Put on one zero, their energies agreed within 0.13 meV per atom in nine of ten, but about one magnetic run in fifty ended in another state."}, "notes": ["A learned potential took the relaxation's first steps, and DFT finished it. No distortion of lower symmetry was looked for, except any that an order of spins or orbitals brings, so the crystal may be unstable against one.", "The values with spin–orbit coupling rest on a further run, with no atom moved. All the others leave it out.", "The hull is built from a list of measured and predicted phases of these elements, in the same method. Most of those were relaxed by a learned potential and then loosely by DFT, which in a few left the potential's cell as it was.", "In our tests the cohesive energies of 22 transition metals missed by 0.4 eV per atom on average, and a compound carries its elements' errors in proportion.", "The states at the Fermi level are averaged over about 0.1 eV.", "The formation energy is relative to fcc Ca, fcc Ir, fcc Cu and diamond Si.", "Our list of phases has no other structure of this formula, so none was compared."], "structure": {"cell": {"a": 4.058, "c": 9.963}, "sites": [["Ca", "2a", 0, 0, 0], ["Ir", "2c", 0, 0.5, 0.25], ["Cu", "2d", 0, 0.5, 0.75], ["Si", "4e", 0, 0, 0.3765]], "relaxed_in": "r²SCAN", "before_relaxation": {"source": "a calculated one from the Alexandria database", "space_group": "I-4m2", "cell": {"a": 4.085, "c": 10.027}, "sites": [["Ca", "2a", 0, 0, 0], ["Ir", "2c", 0, 0.5, 0.25], ["Cu", "2d", 0, 0.5, 0.75], ["Si", "4e", 0, 0, 0.3773]]}}, "values": {"formation_energy_eV_per_atom": -0.659, "energy_above_hull_meV_per_atom": 68, "cohesive_energy_eV_per_atom": 5.15, "band_gap_eV": 0.0, "states_at_fermi_level_per_eV_per_atom": 0.38, "unenhanced_sommerfeld_coefficient_mJ_per_K2_per_mol_of_atoms": 0.9, "density_g_per_cm3": 7.12, "volume_Å3_per_atom": 16.41, "magnetic_order": "none", "formation_energy_with_spin_orbit_eV_per_atom": -0.653, "band_gap_with_spin_orbit_eV": 0.0, "states_at_fermi_level_with_spin_orbit_per_eV_per_atom": 0.4, "dimensions_of_bonding": 3, "is_polar": false, "nearest_neighbours_Å": {"Cu–Si": 2.39, "Ir–Si": 2.39, "Ca–Si": 3.12}, "neighbours": {"Ca": "8 Si at 3.12 Å, 4 Ir at 3.21 Å and 4 Cu at 3.21 Å", "Ir": "4 Si at 2.39 Å, 4 Cu at 2.87 Å and 4 Ca at 3.21 Å", "Cu": "4 Si at 2.39 Å, 4 Ir at 2.87 Å and 4 Ca at 3.21 Å", "Si": "2 Ir at 2.39 Å, 2 Cu at 2.39 Å, 1 Si at 2.46 Å and 4 Ca at 3.12 Å"}, "lowest_mixture_of_other_formulas": [{"formula": "CaCu2Si2", "space_group": "I4/mmm", "share_of_atoms": 0.5, "formation_energy_eV_per_atom": -0.432, "structure_is_from": "the Materials Project"}, {"formula": "CaIr2Si2", "space_group": "I4/mmm", "share_of_atoms": 0.5, "formation_energy_eV_per_atom": -1.022, "structure_is_by_analogy": true}], "energy_above_that_mixture_meV_per_atom": 68}, "notes_on_the_results": {"notes": ["No lower state came from starting with parallel or opposed spins."]}, "run_times": {"relaxation_and_ground_state": ["The learned potential PET-MAD, first guess at the structure, which DFT may not use (5 atoms): 10 s on 4 vCPUs (Intel Xeon).", "r²SCAN single point, 10 runs: from 8 s (5 atoms, 128 k-points, spin-polarised) to 22 s (10 atoms, 196 k-points, spin-polarised, light settings) on 4 vCPUs (AMD EPYC), summing to 1.9 min.", "r²SCAN single point (10 atoms, 288 k-points, spin-polarised, light settings): 11 s on 16 vCPUs (AMD EPYC).", "r²SCAN relaxation (5 atoms, 512 k-points, 5 steps): 11 s on 4 vCPUs (AMD EPYC).", "r²SCAN single point with band energies (5 atoms, 512 k-points, bands at 284 k-points): 27 s on 4 vCPUs (AMD EPYC).", "r²SCAN single point with density of states (5 atoms, 243 k-points, 1,944-point k-mesh for the density of states): 17 s on 4 vCPUs (AMD EPYC).", "r²SCAN+SOC single point with density of states (5 atoms, 243 k-points, 1,944-point k-mesh for the density of states): 16 s on 16 vCPUs (AMD EPYC).", "Together these used 19 vCPU-minutes."]}}